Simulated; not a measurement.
{"formula": "La4IrGe", "space_group": "P2_1/m", "property": "Mössbauer parameters", "of": {"nucleus": "193Ir"}, "method": {"name": "r²SCAN", "program": "dft", "known_error": "These runs use the DFT code's usual PAW data, as the ground state did."}, "notes": ["The hyperfine field rests on the calculated magnetic order, leaves out its orbital and dipolar parts, which can be as large, and isn't given as a value. It has hardly been tested at this nucleus, and may be several times off.", "Spin–orbit coupling is left out, which can move the gradients at and beside Ir. In our tests it moved some heavy elements' by next to nothing, and Bi's in Bi₂Se₃ by over half.", "The gradients are those of the magnetic state, whose order, uneven filling of the orbitals or slight distortion can give a site a gradient or an asymmetry that the structure's symmetry forbids.", "Where the asymmetry is near 1, the signs and Vzz's axis say little."], "caution": "The crystal's structure or ground state is in some doubt; see the notes after the results.", "structure": {"cell": {"a": 6.516, "b": 7.04, "c": 8.068, "beta": 91.32}, "sites": [["La", "2e", 0.0951, 0.25, 0.0984], ["La", "2e", 0.8649, 0.25, 0.6001], ["La", "4f", 0.413, 0.5001, 0.7738], ["Ir", "2e", 0.7072, 0.25, 0.9318], ["Ge", "2e", 0.3098, 0.25, 0.4539]], "relaxed_in": "r²SCAN", "starting_structure": "a calculated one from the Alexandria database"}, "values": {"sites": {"Ir": {"isomer_shift_mm_per_s": 2.91, "quadrupole_splitting_mm_per_s": -4.22, "Vzz_1e21_V_per_m2": -24.7, "asymmetry": 0.83, "Vzz_axis": "along b", "contact_hyperfine_field_T": null}}}, "ground_state": {"method": "r²SCAN", "program": "dft", "energy_above_hull_meV_per_atom": 83, "magnetic_order": "ferromagnetic", "kind_of_order_is_decided_in_this_method": false}, "notes_on_the_results": {"notes": ["The parameters are for atoms at rest. Velocities are for the γ ray of 73 keV. The splitting has the sign of eQVzz, for the ground level's tabulated quadrupole moment Q of +751 mb (Stone, IAEA, INDC(NDS)-0833, 2021).", "At Ir the calculation gives a contact hyperfine field of +14.6 T, counted as positive along the crystal's net spin moment.", "By Löwdin's projections in the DFT code, Ir's d orbitals hold 8.02 electrons, and dxy + dx²−y² − (dxz + dyz)/2 − dz² is −0.03, with z along the axis of Vzz. These counts move charge from anions to cations, so they compare only between sites with like neighbours, and to about 0.03 electron. A positive imbalance makes Vzz more positive, but uneven p orbitals, which aren't counted, often outweigh it.", "The isomer shift is against Ir metal, from the density at the nucleus by a straight line that is fitted to the measured shifts of 7 sites. So few sites make the known error itself unsure, and five of them are complex ions, which we calculated in salts of our own choice.", "The remaining notes are on the crystal's structure and ground state.", "The magnetic order is undecided, since a rougher run with opposed spins, which are slight within the atomic spheres, ended near or below parallel spins and wasn't followed up. DFT often gives a metal weak moments that the real one lacks, so this one's may not be real."]}, "run_times": {"this_property": ["r²SCAN single point with electric field gradients (12 atoms, 504 k-points, spin-polarised): 6.8 min on 16 vCPUs (Intel Xeon).", "r²SCAN single point with electric field gradients on a coarser k-mesh as a check (12 atoms, 252 k-points, spin-polarised): 3.8 min on 16 vCPUs (Intel Xeon).", "r²SCAN single point, 2 runs (12 atoms, 252 k-points, spin-polarised): 2.7 to 4.5 min each on 16 vCPUs (Intel Xeon).", "Together these used 4.8 vCPU-hours."]}}